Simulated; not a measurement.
{"formula": "ScPd6Tl", "space_group": "P4/mmm", "property": "plasma frequency and Fermi velocity", "method": {"name": "r²SCAN", "program": "The DFT code and BoltzTraP2 26.3.1", "known_error": "In our tests on 28 metals, its plasma frequencies missed the measured ones by 13% in the median and were mostly too high, most of all in the magnets Fe and FeSn, at 1.7 and 2.6 times the measured."}, "notes": ["BoltzTraP2 interpolated the bands from 972 irreducible k-points. The sums over the Fermi surface are at 300 K, without spin–orbit coupling. The plasma frequency is Drude's, unscreened. All electrons are taken to have one mean free path λ, which isn't calculated. Correlations that make electrons heavier are left out."], "structure": {"cell": {"a": 5.703, "c": 3.973}, "sites": [["Sc", "1a", 0, 0, 0], ["Pd", "2f", 0, 0.5, 0], ["Pd", "4k", 0.2455, 0.2455, 0.5], ["Tl", "1c", 0.5, 0.5, 0]], "relaxed_in": "r²SCAN", "starting_structure": "a calculated one from the Alexandria database"}, "values": {"plasma_frequency_eV": 3.82, "rms_fermi_velocity_1e5_m_per_s": 3.99, "resistivity_times_mean_free_path_1e-16_ohm_m2": 16.6, "lowest_plasma_frequency_eV": 3.75, "highest_plasma_frequency_eV": 3.95, "resistivity_times_mean_free_path_along_best_axis_1e-16_ohm_m2": 15.8, "resistivity_times_mean_free_path_along_worst_axis_1e-16_ohm_m2": 17.1}, "ground_state": {"method": "r²SCAN", "program": "dft", "energy_above_hull_meV_per_atom": 5, "magnetic_order": "none"}, "notes_on_the_results": {"notes": ["The plasma frequency is 3.75 eV in the ab plane and 3.95 along c, with a root mean square of 3.82. On their own k-mesh, these sums have 0.56 states per eV and atom at the Fermi level.", "The resistivity times λ is 17.1 × 10⁻¹⁶ Ω m² in the ab plane and 15.8 along c, with a harmonic mean of 16.6."]}, "run_times": {"this_property": ["r²SCAN single point with band energies, 2 runs (8 atoms, 350 k-points): 18 s (bands at 69 k-points) and 21 s (bands at 165 k-points) on 4 vCPUs (Intel Xeon).", "r²SCAN single point with band energies, 5 runs (8 atoms, 350 k-points): from 7 s (bands at 320 k-points) to 25 s (bands at 972 k-points) on 16 vCPUs, summing to 71 s.", "BoltzTraP2, band interpolation and Boltzmann transport, 4 runs (8 atoms, 7 bands): from 5 s (69 irreducible k-points) to 11 s (972 irreducible k-points) on 4 vCPUs (AMD EPYC), summing to 29 s.", "Together these used 23 vCPU-minutes."]}}